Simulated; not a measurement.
{"fragment": "SiI2N(C(CH3)(NCH(CH3)2))(CH(CH3)2)", "formula": "SiC8H17N2I2", "face": "CoSi(100)", "about": "Part of a network of reactions for the thermal atomic layer deposition of CoSi on itself. The slab was cut from the crystal at rev-vdW-DF2's lattice (a = 4.419 Å), and is 7.5 Å thick, with its lowest 50% of atoms held and Co and Si outermost. In rev-vdW-DF2 it had the lowest surface energy, by only 1 to 3%, of 29 endings of 6 low-index faces that aren't polar, each in its smallest cell, at chemical potentials midway between those of the film's equilibria with its two neighbouring solids. In rev-vdW-DF2's tests of this slab with Cl, CO and an adatom, a finer k-mesh than the energies' moved an energy of adsorption by up to 0.008 eV (0.5%), a wider cell (where the site was the same) by 0.005 eV (0.3%), and more held layers by 0.01 eV (0.7%), where the percentages are of those energies' mean size. The clean slab has no moment in rev-vdW-DF2, but r²SCAN+rVV10 has a magnetic state that is 20 meV an atom lower, which isn't used.", "method": "Plane-wave PAW DFT. rev-vdW-DF2 made the structures and vibrations, from starts that learned potentials proposed, and r²SCAN+rVV10, optB88-vdW and RPBE are single points on those structures. optB88-vdW is close kin to rev-vdW-DF2, so their agreement shows little, and RPBE has no dispersion, so it binds large fragments too weakly. A star marks what is adsorbed. Each fragment is alone in its cell on a clean face, where a film that grows is crowded and rough. Energies are electronic, with no zero-point energy unless they say so. The slab is Co64Si64, with its lowest 64 atoms held, in a cell of 1.56 nm² by 27.5 Å, with a dipole correction. Its k-mesh is 2×2 shifted for structures and 2×2 shifted for energies, which are extrapolated from a Gaussian smearing of 0.2 eV. Each energy had a search for lower electronic states. rev-vdW-DF2's also tested for a magnet, and the other methods have spin only where it found one. Free molecules and solids were relaxed in rev-vdW-DF2 too, in cells and meshes of their own, and each method has one cutoff for them and the slab. Atoms count as bonded within 1.22 times the sum of their covalent radii plus 0.1 Å, and hollows of different stacking aren't told apart. Wavenumbers are with the slab held still, so by the reduced mass the stretch of a bond to one of its atoms is too low, by up to about half where that atom is much the lighter.", "search": "The learned potential PET-MAD relaxed 112 starts, which were made by docking it at random sites. It then tried 96 changes to the lowest. Another learned potential relaxed 144 more starts. DFT relaxed 5 of the proposed structures.", "known_errors": ["Against 9 binding energies of H, O and small molecules on Ru, Rh and Ir, derived from measurements, the mean absolute error was 0.33 eV (29% of the mean size) in rev-vdW-DF2, 0.49 (43%) in r²SCAN+rVV10, 0.33 (29%) in optB88-vdW and 0.29 (25%) in RPBE. In rev-vdW-DF2, all of them were too strong. RPBE's error is mostly that of NH₃ and two alkanes, which it binds too weakly or not at all. In rev-vdW-DF2, 7 differences between them of over 0.2 eV (0.61 on average) were 25% off, and 100% had the right sign. So rev-vdW-DF2 missed our pass mark (0.2 eV and 25%, with differences under 50% off and 85% right in sign). Trends between faces are barely tested. No measured case had a halogen, a precursor or a large ligand, or was on Mo or a compound.", "A random 75 early fragments were searched again, about three times as hard and from another seed. In rev-vdW-DF2 that found a state over 0.1 eV lower (3% of a mean formation energy) in 6 of them, by at most 0.8 eV. The larger ones among them had had about 50 to 65 starts on PET-MAD, where later ones have 112."], "first_starts_that_became_something_else_on_PET-MAD": {"SiIN(C(CH3)(NCH(CH3)2))(CH(CH3)2)* + I*": 39, "SiN(C(CH3)(NCH(CH3)2))(CH(CH3)2)* + 2 I*": 14, "[CH3][CH]([CH3])[N]1[C]2([CH3])[N]([CH]([CH3])[CH3])[Si]12[I]* + I*": 12, "[CH3][CH]([CH3])[N]1[C]2([CH3])[N]([CH]([CH3])[CH3])[Si]12([I])[I]*": 4, "others": 5}, "formation_energy_eV": {"reaction": "8 CH4(g) + 2 NH3(g) + SiH4(g) + 2 HI(g) → SiI2N(C(CH3)(NCH(CH3)2))(CH(CH3)2)* + 13.5 H2(g)", "rev-vdW-DF2": 2.1, "r²SCAN+rVV10": 2.75, "optB88-vdW": 1.89, "RPBE": 6.91, "range": "5.02 eV, 147% of their mean size (0.86 eV without RPBE)", "signs": "agree"}, "in_rev-vdW-DF2": {"bonded": "N to 1 Co; N to 1 Si; Si to 1 Co and 1 Si; I to 1 Co", "bonds_to_the_slab_Å": {"N6–Co(s)": [1.99], "N17–Si(s)": [2.17], "Si28–Co(s)": [2.15], "Si28–Si(s)": [2.72], "I29–Co(s)": [2.6]}, "own_bonds_Å": {"C1–C5": 1.5, "C5–N6": 1.3, "N6–C7": 1.51, "C7–C9": 1.53, "C7–C13": 1.53, "C5–N17": 1.45, "N17–C18": 1.55, "C18–C20": 1.53, "C18–C24": 1.52, "N17–Si28": 1.95, "Si28–I29": 2.79, "Si28–I30": 2.54}, "bader_charge_e": -0.27, "bader_charges_e": {"C1": 0.02, "C5": 0.91, "N6": -1.08, "C7": 0.29, "C9": 0.01, "C13": 0.02, "N17": -1.36, "C18": 0.25, "C20": 0.01, "C24": 0.01, "Si28": 1.2, "I29": -0.31, "I30": -0.45}, "work_function_eV": {"clean": 4.79, "with_it": 4.1}, "d_band_centre_of_the_bonded_atoms_when_clean_eV": -1.05, "largest_move_of_a_slab_atom_Å": 0.17, "wavenumbers_cm-1": "30 38 51 65 72 83 97 103 108 121 131 144 154 167 189 198 209 227 237 245 252 265 300 322 330 340 373 401 408 440 460 528 594 601 685 737 771 847 869 901 909 915 922 934 995 1003 1084 1095 1104 1121 1136 1144 1170 1274 1316 1336 1341 1345 1348 1356 1366 1373 1410 1414 1422 1423 1432 1437 1442 1447 1454 1461 1548 2927 2930 2942 2945 2950 2958 2965 2984 3003 3005 3011 3012 3028 3034 3036 3038 3102", "poses_and_their_eV_above_it_on_the_structures_mesh": [["N to 1 Co; N to 1 Si; Si to 1 Co and 1 Si; I to 1 Co", 0.0], ["N to 1 Co; N to 1 Si; Si to 1 Co and 1 Si; I to 1 Co", 0.32]], "structure_Å": "C1 0.00 0.00 4.12; H2 0.05 -0.96 4.64; H3 1.03 0.37 4.02; H4 -0.56 0.72 4.73; C5 -0.61 -0.16 2.75; N6 -1.06 0.82 2.02; C7 -1.13 2.22 2.57; H8 -1.38 2.81 1.68; C9 0.17 2.82 3.12; H10 1.03 2.51 2.51; H11 0.37 2.57 4.17; H12 0.09 3.91 3.05; C13 -2.33 2.38 3.51; H14 -2.23 1.83 4.46; H15 -2.44 3.45 3.75; H16 -3.26 2.05 3.02; N17 -0.76 -1.52 2.26; C18 -2.04 -2.12 2.90; H19 -2.26 -2.97 2.24; C20 -1.85 -2.60 4.34; H21 -0.89 -3.10 4.52; H22 -1.95 -1.78 5.06; H23 -2.64 -3.33 4.56; C24 -3.25 -1.18 2.87; H25 -3.42 -0.73 1.89; H26 -3.16 -0.37 3.61; H27 -4.14 -1.78 3.14; Si28 0.77 -2.69 2.04; I29 -0.51 -5.13 2.43; I30 2.24 -2.83 4.11; Co(s) -1.53 0.73 0.10; Si(s) -0.64 -1.39 0.10; Co(s) 1.52 -2.45 0.03; Co(s) -1.49 -5.50 0.04"}, "doubts": ["Some of these results are doubtful; see the notes after them."], "notes_on_the_results": {"doubts": ["In DFT 3 of its 5 starts didn't stay whole, and the lowest of those became SiIN(C(CH3)(NCH(CH3)2))(CH(CH3)2)* + I*, so this minimum may be a high and short-lived one, whose energy is no guide to how strongly the face binds it."]}, "run_times": ["a search for a fragment's poses with the learned potential PET-MAD (158 atoms): 2,055 s on 16 vCPUs (AMD EPYC).", "relaxations with a learned potential, and not DFT (158 atoms): 42 s on one shared H100.", "rev-vdW-DF2 relaxation of a slab, 6 runs (128 to 158 atoms): 64 to 613 s each on 16 vCPUs (AMD EPYC, Intel Xeon).", "rev-vdW-DF2 single point on a slab, with a search for lower electronic states, 3 runs (128 to 158 atoms): 39 to 3,024 s each on 16 vCPUs (AMD EPYC, Intel Xeon).", "r²SCAN+rVV10 single point on a slab, with a search for lower electronic states, 2 runs (128 to 158 atoms): 226 to 408 s each on 16 vCPUs (AMD EPYC, Intel Xeon).", "optB88-vdW single point on a slab, with a search for lower electronic states, 2 runs (128 to 158 atoms): 64 to 86 s each on 16 vCPUs (AMD EPYC).", "RPBE single point on a slab, with a search for lower electronic states, 2 runs (128 to 158 atoms): 42 to 159 s each on 16 vCPUs (AMD EPYC, Intel Xeon).", "rev-vdW-DF2 force constants of an adsorbate by finite differences in the DFT code, 5 runs (158 atoms): 1,248 to 4,583 s each on 16 vCPUs (AMD EPYC, Intel Xeon)."]}